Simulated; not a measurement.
{"formula": "Zn4B6O13", "space_group": "I-43m", "property": "point defect", "of": {"defect": "Er on Zn's site"}, "method": {"name": "r²SCAN supercell at one k-point, searched from several starting structures in PBEsol, corrected for its size, and set against HSE06's band edges, with the 4f electrons of Er held in the core, as many as Er³⁺ has", "program": "VASP 6.6.1, with our DFT code for the band edges and the permittivity, and pydefect 0.10.1 for the correction", "known_error": "This sort of defect wasn't checked systematically, but donors' levels deeper than 0.1 eV were 0.4 eV from measured ones on average, and anion vacancies' 0.6 eV; any level at which the 4f shell of Er gains or loses an electron is missing, and so is any charge that needs one; formation energies were 0.5 eV off for Schottky and Frenkel pairs, nearly all in halides, and a like calculation of neutral oxygen vacancies was 0.8 eV off."}, "notes": ["Charges from +1 to −1 were calculated, in a supercell of 92 atoms whose images lie 10.6 Å apart. There, at one mean-value k-point, away from Γ, VASP relaxed ten defect structures with PBEsol, and then, with r²SCAN, the best at each charge that the defect held. A relaxation stops, often at its first step in the second functional, once it is predicted to gain under 4 meV more in the first or 8 meV in the second, and that gain is counted. One that runs out of steps may have up to 50 meV left. The size correction (after Kumagai and Oba) uses a static permittivity of 7.3.", "The remaining notes are on the crystal's structure and ground state.", "The gap in r²SCAN is typically 20 to 30% too narrow, by our tests."], "caution": "Some of these results are doubtful; see the notes after them.", "structure": {"cell": {"a": 7.462}, "sites": [["Zn", "8c", 0.1527, 0.1527, 0.1527], ["B", "12d", 0.25, 0.5, 0], ["O", "2a", 0, 0, 0], ["O", "24g", 0.14, 0.14, 0.4151]], "relaxed_in": "r²SCAN", "starting_structure": "a measured one from the Crystallography Open Database"}, "values": {"host_band_gap_eV": 5.48, "stable_charges": [1, 0], "further_charges_may_be_stable": true, "transition_levels": [{"charges": "+1/0", "above_valence_band_eV": null, "below_conduction_band_eV": null}], "formation_energy_with_fermi_level_at_valence_band_top_eV": {"+1": -1.99, "0": null}, "formation_energy_with_fermi_level_in_mid_gap_eV": 0.75, "growth_for_these_energies": {"favours_the_defect": "most", "chemical_potentials_from_elements_at_0_K_eV": {"Er": -5.33, "Zn": 0.0}, "in_equilibrium_with": ["elemental Zn", "solid ErBO₃ from the Materials Project", "solid ErB₃O₆ from the Materials Project"]}, "unpaired_electrons_outside_4f_shells": {"+1": 0, "0": 1}}, "ground_state": {"method": "r²SCAN", "program": "our DFT code", "energy_above_hull_meV_per_atom": 0, "magnetic_order": "none"}, "notes_on_the_results": {"notes": ["Aligned by the mean electrostatic potential, HSE06's valence-band top lies 0.92 eV below r²SCAN's, and its conduction-band bottom 0.46 eV above r²SCAN's, whose gap is 4.10 eV with the supercell's settings. Unless it is said below, a deep level stays put while those edges move, so its depth changes by that edge's shift.", "It isn't known whether the defect can turn negative.", "At a charge of +1, it has 4 O at 2.09 to 2.14 Å, where Zn had 4 O at 1.97 Å. At a charge of 0 the defect has the localised electron. 34% of its orbital is on one Zn, with 23% on one Er and 23% in all on two O nearby. The Zn's 4 bonds to O, of 1.93 to 1.97 Å, lengthen by between 0.06 and 0.34 Å.", "The following capture's numbers are only for information, and aren't settled, since the energy of one of its two charges isn't. At a charge of 0 the defect can capture a hole from the valence-band top, which frees 4.91 eV. The atoms then move, by 3.2 amu^½ Å in mass-weighted distance, and give 1.67 eV to phonons, so the emission peaks at 3.25 eV. Of that relaxation, 0.33 eV is the correction for the cell's size, mostly for the ions' polarisation beyond it. The motion and its forces are only those within the cell. By the forces that set off that motion, the phonons' mean energy is 54 meV, and so the Huang–Rhys factor is 31. That makes the band 0.70 eV wide at half its height in the cold, and 0.80 eV at 300 K. The two states' parabolas cross 1.6 eV up, which is the classical barrier to capture without light. Any error in HSE06's gap passes into these energies.", "The 4f electrons of Er are held in the core, so any band edge, level or trapping that they would bring is left out. At a charge of −1 the extra electrons spread widely from each of the search's usual starting structures that settled in PBEsol, whose conduction band lies too low. So four distorted starting structures were relaxed again at a k-point where that band lies 0.29 eV higher. None gave a settled structure with those electrons localised in the gap. A DX centre isn't ruled out.", "At a charge of 0 the electron is loosely trapped. In our tests such ones came out up to 1.1 eV deeper than in HSE06, so that charge's energy and levels aren't settled.", "These numbers aren't settled, and are only for information. With the Fermi level at the valence-band top, the formation energy came out at 2.92 eV at a charge of 0. A localised carrier's energy is from an orbital of the distorted cell without it, and moves with its band edge from r²SCAN to HSE06. Counted from the valence-band top, the runs put the level (+1/0) at 4.91 eV.", "O₂ is taken as no richer than at 1000 K and 1 bar, and all else is at 0 K. With the Fermi level less than 1.99 eV above the valence-band top its energy is below zero, so it would form until it had pushed the Fermi level back.", "Only the nearest neighbours are listed, so longer bonds may be left out. HSE06 often makes so wide a gap too narrow, by a few tenths of an eV or, in the widest, by over 2 eV, so levels may lie further from one edge or both than is given, and one just inside the true gap may be missed. The edges' error also passes into the formation energies of charged states, and of those with a shallow or localised carrier."]}, "run_times": {"this_property": ["Our DFT code, r²SCAN single point (23 atoms, 4×4×4 k-mesh): 10 s on 4 vCPUs (AMD EPYC).", "Our DFT code, HSE06 single point with band energies (23 atoms, 3×3×3 k-mesh, bands at 1 k-point): 18 s on 16 vCPUs (AMD EPYC).", "Our DFT code, r²SCAN single point with band energies (23 atoms, 5×5×5 k-mesh, bands at 4 k-points): 12 s on 4 vCPUs (AMD EPYC).", "Our DFT code, r²SCAN DFPT Γ-point phonons, permittivity and Born charges with their ground state (23 atoms, 4×4×4 k-mesh, further k-points of its own for the field's response): 81 s on 4 vCPUs (AMD EPYC 9R45).", "pydefect, finite-size charge corrections, 13 runs: 2 to 4 s each on 4 vCPUs (AMD EPYC), summing to 35 s.", "Its runs, timed or not, include those on the perfect crystal, and any on an element, but not those behind its hull of competing phases."]}}